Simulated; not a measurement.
{"formula": "Pb2CdO2I2", "space_group": "C2/m", "property": "band gap", "method": {"name": "HSE06, without phonons or spin–orbit coupling, but for the values that name the coupling", "program": "dft", "known_error": "In our tests on ten halides of Tl or Pb, HSE06 without spin–orbit coupling missed the measured gap by 0.3 eV on average, either way."}, "notes": ["HSE06's band edges were sought on its k-mesh, at points where the ground state's bands lie at or near their edges, and where its own levels pointed to a narrower gap. So a place that symmetry doesn't fix is usually taken from those bands, and is only rough.", "The change that spin–orbit coupling makes to the gap is from HSE06 made self-consistent with it.", "In our tests on five halides of Tl or Pb, HSE06's gap with the coupling was 0.4 to 1.0 eV narrower than the measured one.", "Coordinates of k are in the reciprocal axes of the conventional cell."], "structure": {"cell": {"a": 12.535, "b": 4.02, "c": 8.35, "beta": 122.32}, "sites": [["Pb", "4i", 0.1941, 0, 0.7881], ["Cd", "2a", 0, 0, 0], ["O", "4i", 0.1915, 0, 0.0605], ["I", "4i", 0.4289, 0, 0.6808]], "relaxed_in": "r²SCAN+rVV10", "starting_structure": "a calculated one, made by putting other elements into a structure from the Materials Project or the Crystallography Open Database and relaxing it with the learned potential PET-OMat"}, "values": {"band_gap_eV": 3.03, "gap_type": "indirect", "valence_top_at": "zone-boundary point k = (1, 0, 0)", "conduction_bottom_at": "near k = (1.02, 0, −0.41)", "least_direct_gap_eV": 3.23, "least_direct_gap_at": "near k = (1.07, 0, −0.27)", "band_gap_with_spin_orbit_eV": 2.75, "least_direct_gap_with_spin_orbit_eV": 2.92}, "ground_state": {"method": "r²SCAN+rVV10", "program": "dft", "energy_above_hull_meV_per_atom": 0, "band_gap_eV": 2.54, "band_gap_with_spin_orbit_eV": 2.29, "magnetic_order": "none"}, "run_times": {"this_property": ["HSE06 single point with band energies, 2 runs (7 atoms): 11 s (24 k-points, bands at 3 k-points) and 23 s (72 k-points, bands at 5 k-points) on 16 vCPUs (AMD EPYC).", "HSE06+SOC single point with band energies (7 atoms, 24 k-points, bands at 3 k-points): 86 s on 16 vCPUs (Intel Xeon).", "Together these used 32 vCPU-minutes."]}}